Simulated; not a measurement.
{"formula": "KBiIn2Cl6", "space_group": "R3", "property": "relaxed structure and formation energy", "method": {"name": "r²SCAN+rVV10", "program": "dft"}, "notes": ["A learned potential took the relaxation's first steps, and DFT finished it. No distortion of lower symmetry was looked for, except any that an order of spins or orbitals brings, so the crystal may be unstable against one.", "The values with spin–orbit coupling rest on a further run, with no atom moved. All the others leave it out. In our tests on four compounds of Pb, formation energies lay 0.12 eV per atom below measured enthalpies on average without the coupling, and 0.03 below with it.", "The hull is built from a list of measured and predicted phases of these elements, in the same method. Most of those were relaxed by a learned potential and then loosely by DFT, which in a few left the potential's cell as it was.", "Without spin–orbit coupling, which lowers free atoms of Tl, Pb, Bi and Po, the cohesive energy is too high.", "A label such as In1 counts that element's sites, in the structure's order.", "The formation energy is relative to bcc K, rhombohedral Bi, fcc In and Cl₂ molecules.", "Our list of phases has no other structure of this formula, so none was compared.", "Without spin–orbit coupling, the gap in r²SCAN+rVV10 of a compound of Pb, Bi or Po can be far wider than the real one, as it is in PbTe and Bi₂Te₃.", "With spin–orbit coupling a gap in r²SCAN+rVV10 is usually too narrow, so it needn't be nearer the real one than the gap without."], "caution": "Some of these results are doubtful; see the notes after them.", "values": {"formation_energy_eV_per_atom": -1.334, "energy_above_hull_meV_per_atom": 129, "cohesive_energy_eV_per_atom": 3.0, "band_gap_eV": 2.96, "gap_is_direct": true, "least_direct_gap_eV": 2.96, "density_g_per_cm3": 3.68, "volume_Å3_per_atom": 31.14, "magnetic_order": "none", "formation_energy_with_spin_orbit_eV_per_atom": -1.286, "band_gap_with_spin_orbit_eV": 2.37, "least_direct_gap_with_spin_orbit_eV": 2.37, "dimensions_of_bonding": 3, "is_polar": true, "nearest_neighbours_Å": {"Bi–Cl": 2.7, "K–Cl": 3.0, "In–Cl": 3.03}, "neighbours": {"K": "6 Cl (3 at 3.00 and 3 at 3.11 Å)", "Bi": "6 Cl (3 at 2.70 and 3 at 2.74 Å) [BiCl₆ octahedron, angles 82 to 101°]", "In1": "6 Cl (3 at 3.03 and 3 at 3.25 Å)", "In2": "6 Cl at 3.22 Å", "Cl1": "1 Bi at 2.74 Å, 1 K at 3.11 Å and 2 In at 3.22 and 3.25 Å", "Cl2": "1 Bi at 2.70 Å, 1 K at 3.00 Å and 2 In at 3.03 and 3.22 Å"}, "lowest_mixture_of_other_formulas": [{"formula": "KInCl3", "space_group": "P-3", "share_of_atoms": 0.5, "formation_energy_eV_per_atom": -1.758, "structure_is_by_analogy": true}, {"formula": "InCl3", "space_group": "C2/m", "share_of_atoms": 0.4, "formation_energy_eV_per_atom": -1.461, "structure_is_by_analogy": true}, {"formula": "Bi", "share_of_atoms": 0.1}], "energy_above_that_mixture_meV_per_atom": 129}, "structure": {"cell": {"a": 7.958, "c": 17.034}, "sites": [["K", "3a", 0, 0, 0], ["Bi", "3a", 0, 0, 0.4775], ["In", "3a", 0, 0, 0.2418], ["In", "3a", 0, 0, 0.758], ["Cl", "9b", -0.0031, 0.4032, 0.2174], ["Cl", "9b", 0.0861, 0.6834, 0.0403]], "relaxed_in": "r²SCAN+rVV10", "before_relaxation": {"source": "a calculated one from the Alexandria database", "space_group": "R3", "cell": {"a": 7.87, "c": 19.889}, "sites": [["K", "3a", 0, 0, 0], ["Bi", "3a", 0, 0, 0.4913], ["In", "3a", 0, 0, 0.2846], ["In", "3a", 0, 0, 0.7897], ["Cl", "9b", 0.0101, 0.4013, 0.2293], ["Cl", "9b", 0.0778, 0.6922, 0.0698]]}}, "notes_on_the_results": {"notes": ["The crystal's relaxation moved far from the starting structure.", "Through its 6 Cl, Bi shares a face with 1 In, edges with 3 In, and corners with 3 In. Through its 6 Cl, In1 shares a face with 1 Bi, and corners with 3 Bi and 6 In (In–Cl–In 109 to 125°). Through its 6 Cl, In2 shares edges with 3 Bi, and corners with 6 In (In–Cl–In 109 to 125°). That count leaves out K.", "No moments survive from a start with parallel spins.", "The band gap is direct, at the zone-boundary point k = (0, 0, 1.5). Here k is in the reciprocal axes of the conventional cell."], "on_the_method": {"known_error": "On compounds with a large volume per atom in our tests, it missed measured formation enthalpies by 0.06 eV per atom and volumes by 1.7% on average. Its competing phases and elements may have used any of our builds. Put on one zero, their energies agreed within 0.13 meV per atom in nine of ten, but about one magnetic run in fifty ended in another state."}}, "run_times": {"relaxation_and_ground_state": ["The learned potential PET-MAD, first guess at the structure, which DFT may not use (10 atoms): 12 s on 4 vCPUs (AMD EPYC).", "r²SCAN+rVV10 single point, 2 runs (10 atoms, 3×3×3 k-mesh): 8 s and 19 s (spin-polarised) on 4 vCPUs (Intel Xeon).", "r²SCAN+rVV10 relaxation (10 atoms, 3×3×3 k-mesh, 10 steps): 16 s on 4 vCPUs (AMD EPYC).", "r²SCAN+rVV10 relaxation, 2 runs (10 atoms, 2 steps): 6 s (50 k-points) and 8 s (5×5×5 k-mesh) on 16 vCPUs (Intel Xeon).", "r²SCAN+rVV10 single point with band energies (10 atoms, 50 k-points, bands at 47 k-points): 8 s on 16 vCPUs (Intel Xeon).", "r²SCAN+rVV10 single point with band energies (10 atoms, 50 k-points, bands at 3 k-points): 13 s on 4 vCPUs (Intel Xeon).", "r²SCAN+rVV10+SOC single point with band energies, 2 runs (10 atoms, 3×3×3 k-mesh): 8 s (with a search for the band edges over many further k-points) and 9 s (bands at 8 k-points) on 16 vCPUs (Intel Xeon).", "Together these used 15 vCPU-minutes."]}}